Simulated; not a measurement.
{"formula": "Zr6VRu5", "space_group": "Immm", "property": "Mössbauer parameters", "of": {"nucleus": "99Ru"}, "method": {"name": "r²SCAN", "program": "dft", "known_error": "In our tests its isomer shifts missed 11 measured ones by 0.06 mm/s on average, of a range of 1.9."}, "notes": ["The parameters are for atoms at rest. Velocities are for the γ ray of 89.4 keV. The coupling is eQVzz, for the excited level's tabulated quadrupole moment Q of +231 mb (Stone, IAEA, INDC(NDS)-0833, 2021). A site's number counts its element's sites in the structure's order.", "The hyperfine field rests on the calculated magnetic order, leaves out its orbital and dipolar parts, which can be as large, and isn't given as a value. In our tests on two oxides, with parallel spins, it was 0.9 and 2.9 times the measured one.", "The isomer shift is against Ru metal, from the density at the nucleus by a straight line that is fitted to the measured shifts of 11 sites. Four of those are complex ions, which we calculated in salts of our own choice. We haven't compared this nucleus's calculated couplings with measured ones.", "The gradients are those of the magnetic state, whose order, uneven filling of the orbitals or slight distortion can give a site a gradient or an asymmetry that the structure's symmetry forbids.", "The remaining notes are on the crystal's structure and ground state.", "r²SCAN can give a metal moments that are too large, or that the real one lacks, and can choose the wrong order."], "values": {"sites": {"Ru1": {"isomer_shift_mm_per_s": -0.01, "quadrupole_coupling_mm_per_s": -0.39, "Vzz_1e21_V_per_m2": -4.97, "asymmetry": 0.12, "Vzz_axis": "along b", "contact_hyperfine_field_T": null}, "Ru2": {"isomer_shift_mm_per_s": -0.01, "quadrupole_coupling_mm_per_s": 0.18, "Vzz_1e21_V_per_m2": 2.37, "asymmetry": 0.23, "Vzz_axis": "along b", "contact_hyperfine_field_T": null}, "Ru3": {"isomer_shift_mm_per_s": -0.05, "quadrupole_coupling_mm_per_s": 0.03, "Vzz_1e21_V_per_m2": 0.39, "asymmetry": 0.71, "Vzz_axis": "at 48° to its shortest bond (to Zr)", "contact_hyperfine_field_T": null}}, "mean_isomer_shift_mm_per_s": -0.03}, "structure": {"cell": {"a": 4.631, "b": 6.556, "c": 13.898}, "sites": [["Zr", "4g", 0, 0.2551, 0], ["Zr", "8l", 0, 0.2475, 0.3313], ["V", "2b", 0, 0.5, 0.5], ["Ru", "2c", 0.5, 0.5, 0], ["Ru", "4i", 0, 0, 0.1648], ["Ru", "4j", 0.5, 0, 0.3326]], "relaxed_in": "r²SCAN", "starting_structure": "a calculated one from the Alexandria database"}, "ground_state": {"method": "r²SCAN", "program": "dft", "energy_above_hull_meV_per_atom": 4, "magnetic_order": "antiferromagnetic"}, "notes_on_the_results": {"notes": ["At Ru1 the calculation gives a contact hyperfine field of zero.", "At Ru2 the calculation gives a contact hyperfine field of size 11.1 T.", "At Ru3 the calculation gives a contact hyperfine field of size 2.2 T.", "By Löwdin's projections, Ru1's d orbitals hold 7.41 electrons, and dxy + dx²−y² − (dxz + dyz)/2 − dz² is +0.01, with z along the axis of Vzz; Ru2's d orbitals hold 7.41 electrons, and dxy + dx²−y² − (dxz + dyz)/2 − dz² is 0.00, with z along the axis of Vzz; Ru3's d orbitals hold 7.44 electrons, and dxy + dx²−y² − (dxz + dyz)/2 − dz² is +0.01, with z along the axis of Vzz. These counts move charge from anions to cations, so they compare only between sites with like neighbours, and to about 0.03 electron. A positive imbalance makes Vzz more positive, but uneven p orbitals, which aren't counted, often outweigh it."]}, "run_times": {"this_property": ["r²SCAN single point with electric field gradients, 2 runs (24 atoms, spin-polarised): 2.7 min (288 k-points) and 4.7 min (525 k-points) on 16 vCPUs (AMD EPYC).", "r²SCAN single point (24 atoms, 240 k-points, spin-polarised): 2.7 min on 16 vCPUs (AMD EPYC).", "Together these used 2.7 vCPU-hours."]}}